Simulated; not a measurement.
{"formula": "Ti2Si2O7", "space_group": "C2/m", "property": "thermal expansion", "method": {"name": "harmonic phonons by finite displacements in r²SCAN+U", "program": "Our DFT code for the forces and phonopy 4.13 for the interpolation, with our own scripts for the force constants and sums", "known_error": "In our tests of r²SCAN, 11 of 136 crystals with a measured structure had an imaginary mode, and in 7 crystals whose lowest mode was at 20i to 73i cm⁻¹, VASP's lay within 9 cm⁻¹ of it."}, "notes": ["Its magnetic state has less symmetry than its space group, as has any distortion that comes with it, which can split modes, and where it makes two kinds of one named point, the softer is listed.", "Wavevectors q are in the reciprocal axes of the conventional cell.", "The remaining notes are on the crystal's structure and ground state.", "r²SCAN+U can choose the wrong magnetic order, or give one to a crystal that really has none.", "A U can give moments to a compound with one d electron that really has none, as it does the metal SrVO₃, and VO₂, whose ions really pair."], "caution": "Some of these results are doubtful; see the notes after them.", "values": {"mean_linear_expansion_at_300_K_1e-6_per_K": null}, "structure": {"cell": {"a": 6.401, "b": 8.435, "c": 4.606, "beta": 101.97}, "sites": [["Ti", "4g", 0, 0.3106, 0], ["Si", "4i", 0.2282, 0, 0.4067], ["O", "2c", 0, 0, 0.5], ["O", "4i", 0.3957, 0, 0.7249], ["O", "8j", 0.2397, 0.1589, 0.2075]], "relaxed_in": "r²SCAN+U (U = 1.4 eV on Ti)", "starting_structure": "a calculated one from the Open Quantum Materials Database"}, "ground_state": {"method": "r²SCAN+U", "program": "our DFT code", "energy_above_hull_meV_per_atom": 3, "magnetic_order": "antiferromagnetic"}, "notes_on_the_results": {"notes": ["No expansion was calculated, since the quasi-harmonic approximation needs every phonon to be real.", "There are imaginary modes at 3 of the 6 wavevectors that were calculated. The lowest calculated mode is 149i cm⁻¹ at q = (0, 0, 1/2). It has 56% of its kinetic energy on Ti and 44% on O. Ti moves furthest. So the crystal would distort at 0 K, unless zero-point motion prevents it. Heat can make such a structure stable, which harmonic phonons can't show."]}, "run_times": {"this_property": ["Our DFT code, r²SCAN+U single point (11 atoms, 192 k-points, spin-polarised): 41 s on 4 vCPUs (AMD EPYC).", "Our DFT code, r²SCAN+U single point, 154 runs (spin-polarised): from 14 s (11 atoms, 192 k-points) to 81 s (22 atoms, 96 k-points) on 16 vCPUs, summing to 92 min.", "Our DFT code, PBEsol+U single point, 5 runs (11 atoms, spin-polarised): from 7 s (80 k-points) to 70 s (324 k-points) on 4 vCPUs, summing to 1.7 min.", "Our DFT code, PBEsol+U search for the lowest filling of the orbitals, 2 runs (11 atoms, 24 k-points, spin-polarised, light settings): 6 to 66 s each on 4 vCPUs.", "Our DFT code, PBEsol+U relaxation (11 atoms, 80 k-points, spin-polarised, 6 steps): 19 s on 4 vCPUs (Intel Xeon 6975P-C).", "Our DFT code, PBEsol+U single point with band energies, 3 runs (11 atoms, 324 k-points, spin-polarised): from 17 s (bands at 10 k-points) to 43 s (bands at 147 k-points) on 4 vCPUs, summing to 83 s.", "Our DFT code, PBEsol+U DFPT permittivity and Born charges with their ground state (11 atoms, 80 k-points, 128-point k-mesh for the field's response in a reduced basis, 224-point k-mesh for the sum of the electric susceptibility, spin-polarised): 67 s on 16 vCPUs (AMD EPYC).", "phonopy, phonon spectrum and thermal properties from given force constants (11 atoms): 4 s on 4 vCPUs (AMD EPYC).", "phonopy, phonon density of states from given force constants (11 atoms): 3 s on 4 vCPUs (AMD EPYC).", "Together these used 25 vCPU-hours."]}}